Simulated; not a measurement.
{"formula": "Ni3Se2", "space_group": "R32", "property": "electron–phonon coupling and superconductivity", "method": {"name": "Harmonic phonons and their coupling to the electrons by linear response in r²SCAN, without spin–orbit coupling, and then the isotropic Eliashberg equations, with an assumed μ* of 0.13, the conventional value (arXiv:cond-mat/9604124), which we take at the phonons' root mean square energy", "program": "dft", "known_error": "In our tests on 39 superconductors it gave 0.3 to 5.5 times the measured transition temperature, and typically 1.3 times, on 20 its λ was typically 1.5 times the value inferred from experiment, and a few metals that hardly superconduct, or don't, got transitions of up to 12 K."}, "notes": ["The mesh of phonons stands for a supercell 13 Å wide. The electrons' smearing of 0.4 eV, with which the phonons were calculated, can hide a weak charge-density wave. For the sums over the Fermi surface, the phonons and their coupling were interpolated onto a much denser mesh.", "A transition temperature of zero means that none was found down to 0.1 K."], "caution": "Some of these results are doubtful; see the notes after them.", "values": {"electron_phonon_coupling_lambda": 0.15, "lambda_by_the_element_that_moves": {"Ni": 0.09, "Se": 0.06}, "three_lowest_branches_share_of_lambda_percent": 26, "most_strongly_coupled_share_of_the_zone_that_gives_half_of_lambda_percent": 43, "superconducting_temperature_K": 0.0, "superconducting_temperature_at_other_mu_star_K": {"0.10": 0, "0.16": 0}, "superconducting_temperature_anisotropic_K": 0.0, "sommerfeld_coefficient_with_phonon_enhancement_mJ_per_K2_per_mol_of_formula_units": 6.0, "states_of_both_spins_at_fermi_level_per_eV_per_atom": 0.44, "plasma_energy_eV": 3.3, "root_mean_square_fermi_speed_1e6_m_per_s": 0.37, "coupling_weighted_logarithmic_mean_phonon_energy_meV": 20, "coupling_weighted_root_mean_square_phonon_energy_meV": 23, "lambda_times_mean_square_phonon_energy_meV2": 79, "phonon_energy_below_which_half_of_lambda_lies_meV": 21, "highest_phonon_energy_meV": 35}, "structure": {"cell": {"a": 5.978, "c": 7.202}, "sites": [["Ni", "9d", 0.2473, 0, 0], ["Se", "6c", 0, 0, 0.2575]], "relaxed_in": "r²SCAN", "starting_structure": "a measured one from the Crystallography Open Database"}, "ground_state": {"method": "r²SCAN", "program": "dft", "energy_above_hull_meV_per_atom": 0, "magnetic_order": "none"}, "notes_on_the_results": {"notes": ["With an eighth of the points on the mesh for the Fermi surface, λ comes out 5% higher. The full mesh's density of states is within 3% of the converged one. The phonons' own mesh wasn't refined. The phonons were calculated directly at none of the wavevectors that would double the primitive cell, so an instability there could be missed."]}, "run_times": {"this_property": ["r²SCAN single point, 2 runs (5 atoms): 5 s (128 k-points) and 16 s (1,372 k-points) on 4 vCPUs (AMD EPYC).", "r²SCAN relaxation (5 atoms, 500 k-points, 4 steps): 15 s on 4 vCPUs (AMD EPYC).", "r²SCAN DFPT electron–phonon coupling with its ground state, Boltzmann resistivity and Eliashberg equations (5 atoms, 9×9×9 k-mesh, 3×3×3 q-mesh, 20×20×20 fine k- and q-mesh): 51 min on 60 vCPUs (AMD EPYC).", "Together these used 52 vCPU-hours."]}}